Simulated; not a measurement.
{"formula": "AgAuGa2Se4", "space_group": "I-4", "property": "dielectric response", "method": {"name": "r²SCAN perturbation theory for the field, and r²SCAN+rVV10 finite displacements for the vibrations, at 0 K", "program": "dft", "known_error": "In our tests against measurements, in r²SCAN, electronic permittivities were typically 5% off (81 crystals)."}, "notes": ["The values leave out spin–orbit coupling.", "The remaining notes are on the crystal's structure and ground state.", "r²SCAN+rVV10 puts Cu's and Ag's filled d levels too high, so such a compound's gap is typically 0.6 to 1.1 eV too narrow, and can close."], "caution": "Some of these results are doubtful; see the notes after them.", "structure": {"cell": {"a": 5.934, "c": 11.039}, "sites": [["Ag", "2a", 0, 0, 0], ["Au", "2c", 0, 0.5, 0.25], ["Ga", "2b", 0, 0, 0.5], ["Ga", "2d", 0, 0.5, 0.75], ["Se", "8g", 0.2223, 0.2484, 0.6258]], "relaxed_in": "r²SCAN+rVV10", "starting_structure": "a calculated one from the Open Quantum Materials Database"}, "values": {"static_permittivity": null, "electronic_permittivity": null, "ionic_permittivity": null, "refractive_index": null, "principal_refractive_indices": null, "birefringence": null, "reflectance_below_the_gap": null, "electronic_polarisability_Å3_per_formula_unit": null, "static_permittivity_tensor": null, "electronic_permittivity_tensor": null, "born_charges_e": null, "infrared_active_frequencies_cm-1": null, "permittivity_that_each_adds": null, "other_optical_frequencies_cm-1": null, "highest_polar_longitudinal_frequency_cm-1": null}, "ground_state": {"method": "r²SCAN+rVV10", "program": "dft", "energy_above_hull_meV_per_atom": 54, "magnetic_order": "none"}, "notes_on_the_results": {"notes": ["The numbers that follow are only as calculated, and are too unsure to count as results. In r²SCAN+rVV10 the least direct gap is only 0.25 eV, under our limit of 0.3 eV, below which the response to a field may not be converged.", "Electronic permittivity ε∞, with the ions held: 9.94 in the plane of a and b and 10.24 along c, with a mean of 10.04. Well below the gap and above the vibrations, the mean gives a refractive index of 3.169, and the birefringence is 0.047, with the higher index for a field along c. The least direct gap is only 0.25 eV in r²SCAN+rVV10, whose gaps are usually too narrow, so the electronic permittivity and the figures that grow with it may be too large. In our tests r²SCAN's ε∞ was 7% above measurement in GaAs, but 29% in Cu₂O, whose band edge has d states.", "Born charges in e, as means over directions: Ag +1.24, Au +1.69, Ga1 +2.75 (principal values +2.58, +2.58 and +3.10), Ga2 +2.75, Se −2.11 (principal values −3.06, −1.87 and −1.38).", "The static permittivity is too unsure to count as a result. A vibration at Γ is imaginary, at 21i cm⁻¹, so in r²SCAN+rVV10 the crystal would distort, unless zero-point motion or heat holds it. The ions' response holds only at a minimum. From the electrons and the real vibrations alone, the static permittivity would be 13.1 in the plane of a and b and 20.7 along c, with a mean of 15.6. That leaves out a polar vibration that came out imaginary or at zero, so a real crystal's value may be far higher for a field along that vibration's dipole.", "Optical vibrations at Γ, without the longitudinal shift, in cm⁻¹: 21i* (×2), 14*, 54*, 72* (×2), 124* (×2), 142*, 155*, 161* (×2), 165, 179, 204, 237*, 237* (×2), 244*, 244* (×2). Those marked * are infrared-active. The lowest optical vibration's kinetic energy is 47% Au, 24% Ag and 24% Se, and the highest one's 56% Se and 44% Ga. With the field that a long polar wave brings, the highest frequency in any direction is 263 cm⁻¹."]}, "run_times": {"this_property": ["r²SCAN+rVV10 finite-difference Γ-point phonons with their ground state, 2 runs (8 atoms): 2.5 min (200 k-points) and 7.8 min (800 k-points) on 16 vCPUs (Intel Xeon).", "r²SCAN DFPT permittivity and Born charges with their ground state (8 atoms, 200 k-points, further k-points of its own for the field's response): 2.6 min on 16 vCPUs (Intel Xeon).", "Together these used 3.5 vCPU-hours."]}}